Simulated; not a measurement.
{"property": "capture of carriers at a defect's level", "host": "wurtzite AlN", "formula": "AlN", "space_group": "P6_3mc", "defect": "Zn on a site of Al", "symbol": "Zn_Al", "level": "(0/-1)", "series": ["Capture at the levels of Zn_Al in wurtzite AlN", "Capture at the (0/-1) level of Zn_Al in wurtzite AlN, alone and with a neighbouring defect", "Capture at the (0/-1) level of defects on a site of Al in wurtzite AlN", "Capture at the (0/-1) level of Zn on a cation's site, in several hosts"], "method": "Every value is calculated by DFT, and not measured, in our plane-wave PAW DFT code. Each is under its method's name: the screened hybrid HSE06; DD-r²SCAN, which is r²SCAN with a share of 1/ε∞ = 0.236 of unscreened exact exchange; the middle-range hybrid HISS; or plain r²SCAN, whose gap is too narrow. The cell has 160 sites, on r²SCAN's lattice, with one mean-value k-point and smooth cutoffs centred on 480 eV (HSE06 and HISS) and 510 eV (DD-r²SCAN and r²SCAN). Each charge's start came from a search of many sites, shapes and spins in r²SCAN and HSE06, on an earlier build. HSE06 relaxed those starts. To find two states that a downhill path joins, one charge's structure is then given the other charge and relaxed. Each method relaxed both states at those spins, and followed each along the line through the minima, with closed shells kept unpolarised. Lower electronic states were searched for at both minima's structures, and not at the other points. The points take a looser SCF tolerance than the default, which moved a test's energy by under 0.2 meV. Where the carrier leaves its orbital on the defect, the difference of the two curves is extended as a straight line. Levels have Kumagai and Oba's correction (Phys. Rev. B 89, 195205), and count from that method's own band edges. The ions beyond the cell are added, as a second vibration that a point charge displaces, to the relaxation energies, Huang–Rhys factors, light, barriers and cross-sections. Cross-sections follow Alkauskas, Yan and Van de Walle (Phys. Rev. B 90, 075202), on each method's anharmonic curves. All take HSE06's electron–phonon coupling with the bands within 26 meV of the edge, uncorrected for the cell's charge, and a point charge's Sommerfeld factor at HSE06's harmonic mean mass. That analysis is by our own code. There is no spin–orbit coupling, dispersion term, vibrational entropy or narrowing of the gap by vibrations.", "lab_check": {"result": "This kind missed most of the marks that were set before it was compared with measurements. Only its levels passed. The figures are HSE06's, mostly for Si, Ge and GaN, and no gate oxide or silicon nitride was checked.", "levels": "Passed in HSE06 and DD-r²SCAN, and missed in the other two. 55 of 57 were found, and missed by 0.13 eV on average (10% of the gap), and by up to 0.67. DD-r²SCAN's missed by 0.13, HISS's by 0.18 and r²SCAN's by 0.28. Differences within a host missed by 0.14 eV, which is 90% of their mean size, though those over 0.2 eV had the right sign in 93% of pairs. The only three in oxides (Ga₂O₃ and ZnO) were all about 0.4 eV too shallow (34 to 71% of their depth). HSE06's gaps of GaN and AlN are 8% too narrow, and the other hybrids' 5 to 16% too wide. Oxides' gaps may be further off.", "relaxation_energies": "Missed. 20 were too large by 0.17 eV on average (53% of the measured mean), as an offset and not a factor, and the other hybrids' were larger still. In GaN about 0.07 eV of that comes from how the measured ones are defined. Changes within a host were good to 28%, and those over 0.1 eV had the right sign in 96% of pairs. Ten phonon energies were 37% too low, largely as they leave out the ions beyond the cell.", "light": "Missed. All 16 energies were too low, by 0.45 eV on average (17%; DD-r²SCAN's missed by 12% and HISS's by 11%) and by up to 1.3 in ZnO, though changes over 0.2 eV within a host all had the right sign. Ten widths in GaN were within 11% on average, but their order was unreliable.", "cross_sections": "Missed badly. 30 of 44 got a value. The 16 that release under three times their relaxation energy were off by a median factor of 10, and by up to 10⁵. The other 14 were off by a median factor of about 6,000, and by up to 10¹⁰ or more, nearly all too low, as were all 7 at attractive centres.", "barriers": "Missed. The cross-sections' own had a value for only 11, which missed by 0.02 eV on average, or as much as their size. Of the 16 classical barriers on the curves, 8 were under 0.1 eV, and the rest were 0.12 to 2.3 eV. So a high barrier or a small cross-section here doesn't show that the real capture is slow."}, "known_error": "A random sample, of 69 levels of 25 defects, was repeated in HSE06 in a cell about twice as large, at one k-point. In gaps over 2 eV the levels moved by 0.3% of the gap on average, the relaxation energies by 1.5% of their mean and the barriers by 5% of theirs. In narrower gaps those were 1.3%, 7% and 27%, the last mostly in a few cases. Cross-sections typically moved under twofold, but at worst by over 10⁵ (in Ge). By the later, fuller set of those repeats, about one in nine distances between the minima, and one in seven Huang–Rhys factors, moved by 10% or more. Searching 26 crossings in all coordinates changed their barriers by about 20% of their mean, and lowered 5 by over 0.1 eV. In a small cell, VASP's HSE06 repeated 172 sums of the two relaxation energies to 0.3% of their mean in the wider gaps, and to 0.5% in the narrower. In one more it ended in another electronic state, and was 55% higher. A barrier that rests on an extended curve is rough. Searching 61 defects again, with three times the random moves, found a lower state at 7 of their 183 stable charges (4%).", "definitions": "Q is the mass-weighted distance along the straight line from the higher charge's minimum (x = 0) to the lower's (x = 1). A charge's relaxation energy is its energy at the other's structure above its own minimum. Its phonon energy is from the cell's curvature along Q about that minimum, and its Huang–Rhys factor counts the phonons in its relaxation. A barrier on the curves is the least classical energy at which the two states meet, with the carrier at its band's edge. Tunnelling or a crossing off the line can make a real activation energy far lower, and a repulsive centre's field adds to it. Marcus's is (released − λ)²/4λ, for the mean relaxation energy λ, where the two are within twofold. A capture is inverted if it releases more than the final charge's relaxation energy. Light's energies are vertical ones, between the level and that band's edge. They're given where they lie in the gap and both charges keep the carrier on the defect, and don't show that it glows. A width is at half height, for a Gaussian. It takes one vibration along the line for all those in the cell, and so is narrower than they would give wherever soft and stiff ones both take part. A cross-section is for direct capture by many phonons alone, into one final structure, and is the coefficient over √(3kT/m), with the density-of-states mass. It leaves out capture through excited or hydrogen-like states, other vibrations, Auger capture and light, so a real one can be far larger. The carrier is taken to be in its band, though many oxides trap holes by themselves. A host's atom between the sites, with an empty site beside it, has sometimes just swung aside by about 1 Å, with its bonds whole. A small v is a vacancy.", "band_gap_eV": {"HSE06": 5.59, "DD-r²SCAN": 6.65, "HISS": 6.62, "r²SCAN": 4.91}, "level_above_valence_band_eV": {"HSE06": 0.89, "DD-r²SCAN": 1.39, "HISS": 1.29, "r²SCAN": 0.55}, "distance_between_the_minima_u½Å": {"HSE06": 1.56, "DD-r²SCAN": 1.83, "HISS": 2.06, "r²SCAN": 1.07}, "longest_move_of_an_atom_Å": {"HSE06": 0.16, "DD-r²SCAN": 0.2, "HISS": 0.23, "r²SCAN": 0.1}, "part_of_each_relaxation_energy_from_ions_beyond_the_cell_eV": 0.2, "states": [{"charge": 0, "net_spin_μB": 1, "structure_in_HSE06": "One Zn lies on a 4-fold site of Al, with 4 N at 1.96 to 2.23 Å.", "relaxation_energy_eV": {"HSE06": 0.57, "DD-r²SCAN": 0.68, "HISS": 0.78, "r²SCAN": 0.41}, "phonon_energy_meV": {"HSE06": 36, "DD-r²SCAN": 35, "HISS": 34, "r²SCAN": 41}, "Huang_Rhys_factor": {"HSE06": 12.0, "DD-r²SCAN": 16.0, "HISS": 19.0, "r²SCAN": 6.9}}, {"charge": -1, "net_spin_μB": 0, "structure_in_HSE06": "One Zn lies on a 4-fold site of Al, with 4 N at 2.02 to 2.03 Å.", "relaxation_energy_eV": {"HSE06": 0.74, "DD-r²SCAN": 0.89, "HISS": 1.0, "r²SCAN": 0.52}, "phonon_energy_meV": {"HSE06": 45, "DD-r²SCAN": 44, "HISS": 43, "r²SCAN": 49}, "Huang_Rhys_factor": {"HSE06": 14.0, "DD-r²SCAN": 17.0, "HISS": 20.0, "r²SCAN": 8.3}}], "electron_capture": {"reaction": "Zn_Al(0) + e⁻ → Zn_Al(-1)", "centre": "neutral", "energy_released_eV": {"HSE06": 4.7, "DD-r²SCAN": 5.26, "HISS": 5.33, "r²SCAN": 4.36}, "barrier_on_the_curves_eV": {"HSE06": "over 2.5", "DD-r²SCAN": "over 2.5", "HISS": "over 2.5", "r²SCAN": "over 2.5"}, "Marcus's_barrier_eV": {"HSE06": "over 2.5", "DD-r²SCAN": "over 2.5", "HISS": "over 2.5", "r²SCAN": "over 2.5"}, "emitted_light_eV": {"HSE06": 3.96, "DD-r²SCAN": 4.37, "HISS": 4.33, "r²SCAN": 3.84}, "its_width_at_0_K_eV": {"HSE06": 0.52, "DD-r²SCAN": 0.54, "HISS": 0.55, "r²SCAN": 0.47}, "absorbed_light_that_frees_the_carrier_eV": {"HSE06": 5.27, "DD-r²SCAN": 5.94, "HISS": 6.11, "r²SCAN": 4.77}, "doubts_on_the_cross_section": "In HSE06 the capture releases over three times its relaxation energy, where one vibration gives far too little, and other routes usually take over.", "direct_multiphonon_cross_section_at_300_K_cm²": {"HSE06": "under 1e-24", "DD-r²SCAN": "under 1e-24", "HISS": "under 1e-24", "r²SCAN": "under 1e-24"}, "in_HSE06": {"coupling_eV_per_u½Å": 0.012, "coupling_taken_at": "Zn_Al(-1)", "Sommerfeld_factor_at_300_K": 1.0}}, "hole_capture": {"reaction": "Zn_Al(-1) + h⁺ → Zn_Al(0)", "centre": "attractive", "energy_released_eV": {"HSE06": 0.89, "DD-r²SCAN": 1.39, "HISS": 1.29, "r²SCAN": 0.55}, "barrier_rests_on_an_extended_curve_in": "HSE06, DD-r²SCAN, HISS and r²SCAN", "barrier_on_the_curves_eV": {"HSE06": 0.06, "r²SCAN": 0.02}, "Marcus's_barrier_eV": {"HSE06": 0.02, "DD-r²SCAN": 0.12, "HISS": 0.04, "r²SCAN": 0.0}, "emitted_light_eV": {"HSE06": 0.32, "DD-r²SCAN": 0.71, "HISS": 0.51, "r²SCAN": 0.14}, "its_width_at_0_K_eV": {"DD-r²SCAN": 0.44}, "absorbed_light_that_frees_the_carrier_eV": {"HSE06": 1.64, "DD-r²SCAN": 2.28, "HISS": 2.29, "r²SCAN": 1.07}, "doubts_on_the_cross_section": "A value over 2.7e-14 cm² passes what s-wave scattering allows at 300 K, so it only shows that the capture is very fast.", "direct_multiphonon_cross_section_at_300_K_cm²": {"HSE06": 5e-13, "DD-r²SCAN": 2.6e-14, "HISS": 2.5e-13, "r²SCAN": 6.1e-13}, "its_range_among_the_hybrids_in_decades": 1.3, "in_HSE06": {"coupling_eV_per_u½Å": 0.11, "coupling_taken_at": "Zn_Al(0)", "Sommerfeld_factor_at_300_K": 16.0, "coefficient_at_300_K_cm³_per_s": 4.6e-06, "cross_section_cm²": {"150 K": 8.9e-13, "450 K": 3.8e-13}, "its_activation_energy_near_300_K_eV": -0.02}}, "agreement_between_methods": {"the_level_lies": {"in the gap's lower half": "HSE06, DD-r²SCAN, HISS and r²SCAN"}, "the_lower_barrier_on_the_curves_is": {"the hole's": "HSE06, DD-r²SCAN, HISS and r²SCAN"}, "the_electron's_capture_is": {"inverted": "HSE06, DD-r²SCAN, HISS and r²SCAN"}, "the_hole's_capture_is": {"inverted": "HSE06, DD-r²SCAN, HISS and r²SCAN"}, "range_of_λ_among_the_hybrids_as_percent_of_its_mean": 30}, "atoms_in_HSE06": {"orbital_that_takes_the_carrier": "By Löwdin's projections at x = 0.5 and one k-point, which can make like atoms differ, it has 50% on N4 (mostly p), 6% on N2 (mostly p), 6% on N1 (mostly p), 6% on N3 (mostly p) and 6% on Zn1 (mostly d), and 5% on the half of the atoms that is furthest from the defect.", "bonds_and_near_distances_that_change_most_Å_from_0_to_-1": ["N4–Zn1 2.231 → 2.033", "Al1–N4 1.902 → 1.846", "Al2–N4 1.901 → 1.845", "Al3–N4 1.901 → 1.845", "N3–Zn1 1.965 → 2.019", "N1–Zn1 1.964 → 2.018"], "columns": "atom | place at x = 0, in Å from the defect's middle | move to x = 1, in Å | moments at x = 0 and 1, in μB | Bader charges likewise", "nearest_atoms": ["Zn1 | 0.00 0.00 0.00 | 0.00 0.00 0.16 | 0.07 0.00 | 1.11 1.10", "N1 | 1.65 0.96 -0.46 | 0.00 0.00 -0.03 | 0.04 0.00 | -2.27 -2.33", "N2 | -1.65 0.96 -0.46 | 0.00 0.00 -0.03 | 0.05 0.00 | -2.27 -2.33", "N3 | 0.00 -1.91 -0.46 | 0.00 0.00 -0.03 | 0.04 0.00 | -2.27 -2.33", "N4 | 0.00 0.00 2.23 | 0.00 0.00 -0.03 | 0.54 0.00 | -1.87 -2.33", "Al1 | 0.00 -1.86 2.63 | 0.00 0.07 0.01 | 0.02 0.00 | 2.48 2.48", "Al2 | 1.61 0.93 2.63 | -0.06 -0.04 0.01 | 0.02 0.00 | 2.48 2.48", "Al3 | -1.61 0.93 2.63 | 0.06 -0.04 0.01 | 0.02 0.00 | 2.48 2.48"]}, "curves_in_HSE06": {"columns": "x | Q in u½Å | the cell's energy in eV above its own minimum, of Zn_Al(0) | of Zn_Al(-1). Brackets mark a point that the curve leaves out, as one charge's electrons are changing their state there or before it, and a dash one that wasn't obtained.", "points": ["-2.64 | -4.14 | 2.594 | 6.001", "-1.93 | -3.02 | 1.395 | 4.051", "-1.26 | -1.97 | 0.597 | 2.517", "-0.61 | -0.95 | 0.140 | 1.339", "0.00 | 0.00 | 0.000 | 0.544", "0.25 | 0.39 | 0.024 | 0.313", "0.50 | 0.78 | 0.095 | 0.142", "0.75 | 1.17 | 0.213 | 0.036", "1.00 | 1.56 | 0.374 | 0.000", "1.49 | 2.34 | (0.675) | 0.153", "1.97 | 3.08 | – | 0.622", "2.42 | 3.79 | – | 1.427", "2.87 | 4.49 | – | 2.637"]}, "host_crystal": {"primitive_cell_Å": ["3.1071 0.0000 0.0000", "-1.5536 2.6908 0.0000", "0.0000 0.0000 4.9789"], "supercell_matrix": [[-4, 0, 0], [1, -2, 2], [2, 5, 0]], "nearest_image_Å": 12.4, "means_over_directions_in_r²SCAN": {"optical_permittivity": 4.24, "static_permittivity": 8.23, "mean_longitudinal_optical_phonon_meV": 113}, "masses_of_one_band_and_valley_in_HSE06": {"electron": {"density_of_states": 0.3, "harmonic_mean": 0.3}, "hole": {"density_of_states": 1.6, "harmonic_mean": 0.64}}}, "run_times": ["HSE06 relaxation and search for lower electronic states in our DFT code, 3 runs (160 atoms): 14 to 16 s each on one H100.", "HSE06 in our DFT code: both charges' relaxations, the points of both curves, and the searches for lower electronic states (160 atoms): 145 s on one H100.", "HSE06 relaxation of the perfect supercell, and band edges in the primitive cell, in our DFT code (160 atoms): 16 s on one H200.", "HSE06 electron–phonon couplings with the band edges in our DFT code (160 atoms): 85 s on one H100.", "DD-r²SCAN in our DFT code: both charges' relaxations, the points of both curves, and the searches for lower electronic states (160 atoms): 125 s on one H100.", "DD-r²SCAN relaxation of the perfect supercell, and band edges in the primitive cell, in our DFT code (160 atoms): 17 s on one H200.", "HISS in our DFT code: both charges' relaxations, the points of both curves, and the searches for lower electronic states (160 atoms): 138 s on one H100.", "HISS relaxation of the perfect supercell, and band edges in the primitive cell, in our DFT code (160 atoms): 34 s on one H200.", "r²SCAN in our DFT code: both charges' relaxations, the points of both curves, and the searches for lower electronic states (160 atoms): 292 s on 32 vCPUs (AMD EPYC).", "r²SCAN relaxation of the perfect supercell, and band edges in the primitive cell, in our DFT code (160 atoms): 12 s on one H200."]}